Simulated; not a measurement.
{"formula": "Sc", "space_group": "P6_3/mmc", "property": "relaxed structure and ground state", "method": {"name": "vdW-DF2", "program": "VASP 6.6.1", "in_general": "The crystal is relaxed with density functional theory in VASP, a plane-wave PAW code, using vdW-DF2, a nonlocal van der Waals functional, with spin. DFT starts from a learned potential's guess (PET-MAD or PET-OMat) where that lies near the starting structure, and from the starting structure too where the guess goes far. A few collinear magnetic orders are tried wherever a moment survives, and the relaxation keeps the starting symmetry unless such an order lowers it. All this is at 0 K, for perfectly ordered crystals, without zero-point energy, spin–orbit coupling or a Hubbard U. VASP gives the energies, forces and stresses, and our own optimiser moves the atoms and the cell, with the stress corrected for the finite cutoff."}, "structure": {"cell": {"a": 3.337, "c": 5.177}, "sites": [["Sc", "2c", "1/3", "2/3", 0.25]], "relaxed_in": "vdW-DF2", "starting_structure": "a measured one from the Crystallography Open Database", "before_relaxation": {"space_group": "P6_3/mmc", "cell": {"a": 3.309, "c": 5.268}, "sites": [["Sc", "2c", "1/3", "2/3", 0.25]]}}, "values": {"volume_Å3_per_atom": 24.97, "density_g_per_cm3": 2.99, "formation_energy_eV_per_atom": 0.0, "band_gap_eV": 0.0, "magnetic_order": "none"}, "measured": ["Measured at an unlisted temperature: a = 3.309 Å and c = 5.268 Å (Saw et al., Physical Review B, 1983; COD 9011704). The relaxed volume is 0.1% smaller."], "notes_on_the_results": {"notes": ["Relaxed Sc: space group P6_3/mmc, 2 atoms in the primitive cell, 24.97 Å³ per atom, 2.99 g/cm³", "Neighbours: Sc has 12 Sc (6 at 3.23 and 6 at 3.34 Å) [anticuboctahedron].", "Formation energy: 0.000 eV per atom, from hcp Sc (space group P6_3/mmc).", "Magnetism: no moments. No lower state came from starting with parallel or opposed spins.", "Band gap (vdW-DF2): none, so it is a metal. The density of states at the Fermi level, averaged over about 0.1 eV, is 2.11 per eV per atom."]}, "run_times": {"this_calculation": ["VASP, vdW-DF2 single point, 6 runs (light settings): from 11 s (2 atoms, 1,152 k-points) to 80 s (4 atoms, 576 k-points, spin-polarised) on 16 vCPUs, summing to 4.1 min.", "The learned potential PET-OMat, finite-difference Hessian to precondition DFT's relaxation, 2 runs (2 atoms): 6 to 9 s each on 4 vCPUs (AMD EPYC).", "VASP, vdW-DF2 relaxation, 2 runs (2 atoms): 77 s (1,152 k-points, 5 steps) and 77 s (2,816 k-points, 3 steps) on 16 vCPUs (AMD EPYC).", "VASP, vdW-DF2 single point with band energies (2 atoms, 1,152 k-points, bands at 188 k-points): 37 s on 16 vCPUs (AMD EPYC).", "Together these used 2.0 vCPU-hours."]}}